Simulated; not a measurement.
{"formula": "Ce12Re5C15", "space_group": "P-62m", "property": "surface energy and work function", "of": {"face": "(1 0 -1 0)", "terminations": ["Ce, with C at 0.27 Å beneath it as cut", "ReC, with C at 0.42 Å beneath it as cut"]}, "method": {"name": "r²SCAN on a slab", "program": "dft"}, "notes": ["The cut breaks 19.1 Ce–Ce (3.47 to 3.98 Å), 15.6 Ce–C (2.45 to 2.93 Å), 8.7 Ce–Re (3.21 to 3.32 Å), 1.7 C–C (1.35 Å) and 1.7 Re–C (1.92 Å) bonds per nm², for the two new faces together.", "The slab's two sides differ, so its energy and stress are their means, and any pair of numbers is in the order of the terminations.", "The slab is bare and stoichiometric. A learned potential (PET-OMat) chose its cut and starting positions, from which r²SCAN relaxed it, with its middle held.", "The values leave out spin–orbit coupling.", "The remaining notes are on the crystal's structure and ground state.", "r²SCAN leaves the 4f electron of trivalent Ce at the Fermi level, which can make an insulator a metal. A partly filled 4f shell has several states in r²SCAN, and a calculation can end in one that is up to 0.1 eV per atom above the lowest.", "r²SCAN can give a metal moments that are too large, or that the real one lacks, and can choose the wrong order."], "caution": "Some of these results are doubtful; see the notes after them.", "structure": {"cell": {"a": 10.914, "c": 5.286}, "sites": [["Ce", "3f", 0.2077, 0, 0], ["Ce", "3f", 0.5791, 0, 0], ["Ce", "6k", 0.1872, 0.4606, 0.5], ["Re", "2c", "1/3", "2/3", 0], ["Re", "3g", 0.8502, 0, 0.5], ["C", "3g", 0.2123, 0, 0.5], ["C", "3g", 0.55, 0, 0.5], ["C", "3g", 0.6739, 0, 0.5], ["C", "6j", 0.1862, 0.4716, 0]], "relaxed_in": "r²SCAN", "starting_structure": "a calculated one from the Materials Project", "slab": {"atoms": 64, "thickness_A": 18.9, "surface_cell": {"a": 5.29, "b": 10.91, "gamma": 90.0}}}, "values": {"mean_surface_energy_J_per_m2": null, "work_function_eV": null}, "ground_state": {"method": "r²SCAN", "program": "dft", "energy_above_hull_meV_per_atom": 0, "magnetic_order": "ferromagnetic", "kind_of_order_is_decided_in_this_method": false}, "notes_on_the_results": {"notes": ["Those differ slightly, which adds to the error of any difference between the runs, and can by itself fail a check.", "The slab, or the cell that it's set against, may not have kept the crystal's state of spins and orbitals. So its figures are unreliable, and none is given as a value.", "The remaining notes are on the crystal's structure and ground state.", "The magnetic order is undecided, since the lowest states are too close to rank with confidence.", "Spin–orbit coupling takes the ground state's density of states at the Fermi level from 0.68 to 0.87 per eV per atom. So large a change may come from a sharp peak, and is then unreliable."], "on_the_method": {"known_error": "None applies, since it gives no value."}}, "run_times": {"this_property": ["The learned potential PET-OMat, first guess at the structure, which DFT may not use (32 atoms): 9 s on 4 vCPUs (Intel Xeon).", "The learned potential PET-OMat, screening and relaxations of candidate slabs, 4 runs: from 2.1 min (at most 96 atoms, 1 face) to 7.0 min (at most 96 atoms, 7 faces) on 16 vCPUs (AMD EPYC), summing to 17 min.", "r²SCAN relaxation in a fixed cell, with its SCF unconverged (64 atoms, 16 k-points, spin-polarised, cell with vacuum): 22 min on 16 vCPUs (AMD EPYC).", "r²SCAN relaxation in a fixed cell (64 atoms, 16 k-points, spin-polarised, cell with vacuum, 8 steps): 3.2 h on 32 vCPUs (Intel Xeon).", "r²SCAN single point, with its SCF unconverged, 3 runs (spin-polarised): from 22 min (32 atoms, 396 k-points) to 61 min (64 atoms, 25 k-points, cell with vacuum) on 16 vCPUs, summing to 2.1 h.", "r²SCAN single point, 3 runs (spin-polarised): from 76 min (32 atoms, 396 k-points) to 93 min (32 atoms, 385 k-points) on 32 vCPUs (Intel Xeon), summing to 4.2 h.", "r²SCAN single point (32 atoms, 325 k-points, spin-polarised): 22 min on 16 vCPUs (Intel Xeon).", "r²SCAN relaxation in a fixed cell, 2 runs (64 atoms, spin-polarised, cell with vacuum): 25 min (14 k-points, 12 steps) and 55 min (28 k-points, 9 steps) on 16 vCPUs.", "r²SCAN single point, 2 runs (64 atoms, spin-polarised, cell with vacuum): 16 min (33 k-points) and 27 min (55 k-points) on 16 vCPUs (AMD EPYC).", "Together these used 318 vCPU-hours.", "These runs were for 3 cuts of its faces together."]}}